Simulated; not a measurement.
{"formula": "TiMnCo2", "space_group": "P4/mmm", "property": "magnetic ground state among collinear orders", "method": {"name": "r²SCAN", "program": "dft", "known_error": "On metals of V to Ni other than oxides and halides in our tests, it told rightly whether a magnet has a net moment or is an antiferromagnet in 82 of 96, made strong magnets' net moments 14% too large on average, and gave moments to 13 of 22 that have no magnetic order. Its competing phases and elements may have used one too. Put on one zero, their energies agreed within 0.13 meV per atom in nine of ten, but about one magnetic run in fifty ended in another state."}, "notes": ["The moments are spins alone, and a site's is that within a sphere whose radius is about 0.4 of its atom's shortest bond.", "The polarisation is averaged over about 0.1 eV.", "Moments that are too large can reverse the polarisation's sign, as they do in iron.", "In our tests r²SCAN made most magnetic metals' net moments too large, a few by over half. A weak moment can be several times too large, and even a large one may not be real."], "caution": "Some of these results are doubtful; see the notes after them.", "values": {"magnetic_order": "ferrimagnetic", "kind_of_order_is_decided_in_this_method": true, "net_moment_μB_per_formula_unit": 4.98, "magnetisation_T": 1.16, "site_moments_μB": {"Ti": -0.63, "Mn": 3.37, "Co": 1.37}, "spin_polarisation_at_fermi_level_percent": 61, "list_of_orders": [{"order": "parallel spins on Mn and Co with Ti opposed", "energy_meV_per_magnetic_atom": 0}, {"order": "spins opposed in 1/4 of the Co–Mn pairs at 2.53 Å, half of the Co–Co pairs at 2.88 Å and half of the Mn–Mn pairs at 4.07 Å", "energy_meV_per_magnetic_atom": 140}, {"order": "spins opposed in 1/4 of the Co–Mn pairs at 2.53 Å, 1/4 of the Co–Co pairs at 2.88 Å and half of the Mn–Mn pairs at 4.07 Å", "energy_meV_per_magnetic_atom": 182}]}, "structure": {"cell": {"a": 4.069, "c": 3.014}, "sites": [["Ti", "1a", 0, 0, 0], ["Mn", "1c", 0.5, 0.5, 0], ["Co", "2e", 0, 0.5, 0.5]], "relaxed_in": "r²SCAN", "starting_structure": "a calculated one from the Open Quantum Materials Database"}, "ground_state": {"method": "r²SCAN", "program": "dft", "energy_above_hull_meV_per_atom": 0}, "notes_on_the_results": {"notes": ["By their coarse meshes of k-points, the list's energies can be several meV off.", "This is the lowest state found from 11 collinear starts. The list's distances and energies, per Mn or Co atom, are from rougher runs with fewer k-points, on the structure relaxed from parallel spins. With the two compared states relaxed and with the full k-points, the best other state whose large spins aren't parallel lies 131 meV per Mn or Co atom higher. The list leaves out further states, from +224 up."]}}